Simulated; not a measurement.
{"title": "H₂O breaking the Si–N back bond of (*N)₂Si(OH)₂, with a second H₂O as the proton's relay, on β-Si₃N₄(0001) with 6.0 NH₂ and 6.0 NH per nm² (after 1 H₂O)", "sort": "cleavage of a back bond", "process": "chemical etching, by neutral molecules or atoms in a vacuum, with no ions, light or solvent", "equation": "(*N)₂Si(OH)₂ + H₂O(g) + H₂O(g) → (*N)Si(OH)₃ + *NH + H₂O(g)", "notation": "A star marks an atom that is bound to the rest of the solid, a dot a dangling bond, and (g) one molecule or atom in the gas.", "surface": "β-Si₃N₄(0001) with 6.0 NH₂ and 6.0 NH per nm². On the reacting Si atom, OH took the place of NH₂. The surface had already been through (*N)₂(*NH)Si(OH) + H₂O(g) → (*N)₂Si(OH)₂···*NH₂. Each earlier step gave the lowest such product that a search found, whatever its barrier. The reacting atom also has a dative bond to *NH₂, which the step's equation leaves out.", "molecules": ["H₂O, water"], "series": [{"series": "A molecule breaks one of a surface atom's bonds (the etchant: H₂O; the surface: β-Si₃N₄(0001) with 6.0 NH₂ and 6.0 NH per nm²; the site: 1; the bond: to *N (a back bond); the atom's end groups: (OH)₂; the atom's bonds to the solid: 2; the earlier steps: 1 × H₂O)", "what_changes": "the proton's relay", "here": "H₂O"}, {"series": "A molecule breaks one of a surface atom's bonds (the etchant: H₂O; the proton's relay: H₂O; the atom's end groups: (OH)₂; the atom's bonds to the solid: 2; the earlier steps: 1 × H₂O; the kind of bond: one to the solid)", "what_changes": "the surface and its site, and where an atom has unlike bonds the one that breaks", "here": "β-Si₃N₄(0001) with 6.0 NH₂ and 6.0 NH per nm²; site 1; (*N)₂Si(OH)₂; bond to *N (a back bond)"}, {"series": "A molecule breaks one of a surface atom's bonds (the etchant: H₂O; the proton's relay: H₂O; the surface: β-Si₃N₄(0001) with 6.0 NH₂ and 6.0 NH per nm²; the site: 1; the atom's end groups at first: (OH); the kind of bond: one to the solid; the earlier steps' gas: H₂O)", "what_changes": "the number of earlier steps on that atom, and where an atom has unlike bonds the one that breaks", "here": "1, (*N)₂Si(OH)₂, bond to *N (a back bond)"}], "method": {"slab": "The slab was cut from the bulk crystal, with five atomic planes. Its lowest layers are held at the bulk's places, and their cut bonds are capped with H. Its top was annealed with the learned potential PET-MAD-S 1.6, and r²SCAN+rVV10 then chose among several forms. For this record DFT relaxed all but the 60 held atoms of the slab's 161 (Si₄₅N₆₈H₄₆O₂), in a periodic cell of 13.16 by 13.16 Å at 120° (1.50 nm²) that is 27.5 Å high. The cell's sides and the held atoms' places were set beforehand, with our DFT code, another plane-wave PAW code.", "dft": "Plane-wave PAW DFT in VASP 6.6.1, with a cutoff of 500 eV, the Γ point alone, Gaussian smearing of 0.01 eV and a dipole correction. Each gas is one molecule in a box, at the same cutoff. The PAW datasets are VASP's H_GW, N_GW_new, O_GW_new and Si, whose projectors are applied in real space on slabs. Structures were converged on r²SCAN+rVV10's own forces, to 0.03 eV/Å unless a doubt says otherwise, by our optimiser, in which a learned potential only chooses the next point. Each energy is then a single point from a fresh start, with its total moment held at a whole number. Where a closed shell on a slab had orbitals that polarise easily, or a narrow gap, a start with opposed moments was tried too, and a triplet if that won, if the gap was narrow or, in r²SCAN+rVV10, if one atom had filled and empty levels close together. A molecule with a small gap was tried at other total moments. Other methods began from r²SCAN+rVV10's moments, and on a slab kept an open shell's total. The lowest state is given, and that search can miss a lower one. The values in HSE06-D3(BJ), rev-vdW-DF2 and RPBE are such single points on r²SCAN+rVV10's structures, and not those methods' own minima or saddles. RPBE has no dispersion term, so can put a state that dispersion binds, as it does a large adsorbed molecule, far too high. Short launches in RPBE start each run, seed its spins, and print the charges of r²SCAN+rVV10's orbitals, which they then hold still. Their energies and forces, of which VASP can warn, aren't used. HSE06's exact exchange is on VASP's coarser grid (PRECFOCK = Fast), which by an estimate puts about 1% of such cases off by 0.02 to 0.05 eV, or over 10% of a small value.", "search": "Paths were searched with the potential PET-MAD (PET-MAD-S 1.6, learned from r²SCAN without spin), with D3(BJ) added. From 2 choices of reacting atoms it relaxed 177 poses with the bonds half made, tried to climb from 31 of them to saddles, and drove the bonds from 42 other starts, and found 3 paths, repeats included. 3 of the lowest paths were then tried in DFT. The record gives one that runs downhill from the gas if there is one, and otherwise the lowest, preferring those without side reactions. Each saddle has a negative curvature in DFT, and was followed down on both sides. A lower path, or another reaction altogether, may exist. Any barrier between the gas and the path's start wasn't searched for in DFT. Beside those counts, a second search from 31 new starts, with another learned potential, offered DFT one further path. The lowest product was also sought by a second search, from new starts. Adsorbed forms were then sought again, by 236 relaxations on PET-MAD, this time also keeping those in which a proton passes to a base. DFT relaxed none of the new forms.", "clusters": "A value “on a cluster” is the slab's in HSE06-D3(BJ), plus the named method's less HSE06-D3(BJ)'s on H20N6O4Si4, which is cut from each structure around the reacting atoms, with H on its 12 cut bonds. A gas is its own cluster. Those runs are PySCF's, all-electron and scalar-relativistic (X2C), with density fitting and no counterpoise correction. The functionals are in x2c-TZVPPall with added diffuse functions, and the VV10 and rVV10 terms are evaluated on densities that were converged without them. Whatever the cluster leaves out, such as most of a molecule's binding by dispersion, stays the hybrid's. As a test of the cut, the change from r²SCAN+rVV10 to HSE06-D3(BJ) in the barrier differs by 0.02 eV between cluster and slab, or 1% of that value. In six steps of deposition, ωB97M-V's values on a cluster lay a mean 0.07 eV (6%) from its values on the whole slab in our DFT code, mostly binding more, and 0.19 eV (25%) for one adsorption.", "zero_point_terms": "They are harmonic, from the vibrations of 18 atoms at and around the reacting bonds, with all the others held. DFT's are from central differences of 0.03 Å, which soften the turning of an X–H, so that a free H₂'s or HF's reads up to about 200i cm⁻¹. "}, "known_errors": ["Where 17 saddles from the same search were set against experiments, mostly for small molecules on silicon and metals, r²SCAN+rVV10's energy from the gas was off by 0.38 eV on average (70% of their mean size), and too low in 16. Against seven measured activation energies of eliminations from silanes, halodisilanes and germanes in the gas, r²SCAN+rVV10 with zero-point terms was off by 0.18 eV on average (8%), and missed our mark on the changes between like reactions (0.28 eV off, or about 100% of their mean size). On those molecules ωB97M-V (7%) and CCSD(T) (5%) met our marks. The highest step of one atom's removal didn't predict the measured activation energies of eight whole etches of Si and SiO₂, and missed our mark. Three of those, all by halogens or their atoms, had a stage for which no path to a stable product was found, and the other five were off by 0.8 eV on average (about 80%). These checks, and any counts of repeated searches, are from calculations in our DFT code, another code. The quickest 26 of 28 steps that were searched afresh in both codes had the same sort of outcome, though in one a search found only a part of the path. Their r²SCAN+rVV10 barriers and other energies differed by a mean 0.018 eV (under 2%), and by at most 0.05 eV but for two reaction energies (0.13 and 0.28 eV), whose searches probably found different products. The other 2 weren't compared.", "In a random 44 steps with a whole barrier, a harder search from another seed moved that by a mean 0.04 eV (3%), and lowered no highest saddle by over 0.05 eV, but in two it found only a barrier 0.3 or 0.5 eV (5 or 48%) higher. Of eight with a partial or stray path, it lowered one by 1.05 eV (75% of those barriers' mean). Of 11 with no barrier, it gave a saddle in one. ", "Energies are electronic ones, extrapolated to no smearing, with no zero-point, thermal or entropy terms and no spin–orbit coupling. They hold for this slab and coverage, and the slab's size wasn't varied for this case.", "A lower adsorbed form may still lie nearby. ", "A surface that earlier steps prepared may not be in its lowest form. "], "doubts": ["The crystal's own narrow channels run straight through the slab, to its held back.", "Some of these results are doubtful; see the notes after them."], "reacting_bonds": {"mechanism_searched": "The reacting Si atom gains OH, and the N atom from which it parts gains H. The proton goes by way of a second H₂O, which takes it and gives up one of its own.", "site_and_mechanism": "by a relay", "bonds_to_form": ["Si85–O162", "O165–H163", "N79–H166"], "bonds_to_break": ["O162–H163", "O165–H166", "Si85–N79"]}, "outcome": "Two saddles were found on the path. The last earlier step costs about 1 eV or more in r²SCAN+rVV10, and the values here include the relief of any strain that it left.", "values": [{"quantity": "barrier, with further reactions"}, {"quantity": "saddle's energy from the gas"}, {"quantity": "reverse barrier"}, {"quantity": "adsorption energy", "definition": "The energy of the adsorbed complex less that of the reactants apart. It's negative where the gas binds, before it reacts. Only places near the reacting sites were searched.", "eV": {"r²SCAN+rVV10": -1.23, "HSE06-D3(BJ)": -1.12, "rev-vdW-DF2": -1.1, "RPBE": -0.36, "ωB97M-V on a cluster": -1.1}, "agreement": "The slab's 3 methods with dispersion agree on the sign, and span 0.13 eV, or 11% of r²SCAN+rVV10's value. RPBE, without dispersion, has the same sign as r²SCAN+rVV10.", "zero_point_term_to_add_eV": {"r²SCAN+rVV10": 0.2}}, {"quantity": "reaction energy", "definition": "The energy of the products apart less that of the reactants apart. It's negative where the step releases energy. The surface after was relaxed from this path's end, and may not be in its lowest form.", "eV": {"r²SCAN+rVV10": -1.17, "HSE06-D3(BJ)": -0.99, "rev-vdW-DF2": -0.98, "RPBE": -1.07, "ωB97M-V on a cluster": -1.03}, "agreement": "The slab's 3 methods with dispersion agree on the sign, and span 0.19 eV, or 16% of r²SCAN+rVV10's value. RPBE, without dispersion, has the same sign as r²SCAN+rVV10.", "zero_point_term_to_add_eV": {"r²SCAN+rVV10": 0.06}}, {"quantity": "reaction energy to the lowest product found", "definition": "The same equation's energy, to the lowest product of a separate search over sites and conformers, which a learned potential proposed and DFT relaxed. No path to that product was calculated. This case's series take this value. Its route or site: by a relay. In it N79 is bonded to H166, Si43 and Si67; Si85 is bonded to O162, O157, O159 and N94; O162 is bonded to H164 and Si85; H166 is bonded to N79. The lowest product also has Si85–N99 parted, which its energy includes.", "eV": {"r²SCAN+rVV10": -1.68, "HSE06-D3(BJ)": -1.47, "rev-vdW-DF2": -1.49, "RPBE": -1.49}, "agreement": "The slab's 3 methods with dispersion agree on the sign, and span 0.21 eV, or 12% of r²SCAN+rVV10's value. RPBE, without dispersion, has the same sign as r²SCAN+rVV10."}, {"quantity": "reaction energy before anything leaves", "definition": "The energy of the path's end less that of the reactants apart.", "eV": {"r²SCAN+rVV10": -1.96, "HSE06-D3(BJ)": -1.71, "rev-vdW-DF2": -1.71, "RPBE": -1.44, "ωB97M-V on a cluster": -1.74}, "agreement": "The slab's 3 methods with dispersion agree on the sign, and span 0.25 eV, or 13% of r²SCAN+rVV10's value. RPBE, without dispersion, has the same sign as r²SCAN+rVV10.", "zero_point_term_to_add_eV": {"r²SCAN+rVV10": 0.17}}, {"quantity": "desorption energy of what leaves", "definition": "The energy of the products apart less that of the path's end. It includes the surface's relaxation afterwards, and no barrier to it was searched for. In r²SCAN+rVV10 its surface after the step lies 0.51 eV above the lowest product found, so a better way to the gas may need up to that much less.", "eV": {"r²SCAN+rVV10": 0.79, "HSE06-D3(BJ)": 0.72, "rev-vdW-DF2": 0.73, "RPBE": 0.38, "ωB97M-V on a cluster": 0.72}, "agreement": "The slab's 3 methods with dispersion agree on the sign, and span 0.07 eV, or 9% of r²SCAN+rVV10's value. RPBE, without dispersion, has the same sign as r²SCAN+rVV10.", "zero_point_term_to_add_eV": {"r²SCAN+rVV10": -0.12}}], "notes": ["Where two minima follow each other on the path, the saddle between them wasn't located. They can differ in conformation or in bonding."], "states": {"about": "All of these are r²SCAN+rVV10's, unless a key names another method. An atom's number is its place in the cell, and a bonded neighbour is any atom within about 1.3 times the sum of the covalent radii, which at a saddle can be a mere contact. Energies count from the surface before the step, with any arriving gas far away. An imaginary wavenumber is from DFT's curvature along a direction that the optimiser's model gave, so its size is roughly a lower limit. Stiff vibrations are the harmonic ones above 1300 cm⁻¹, of the atoms around the reacting bonds alone. A slab's gap and edges are those of the whole thin slab at its k-points, surface states and underside included, so they aren't the material's own. Where a molecule has no bound empty level, its LUMO is a state of its box. The dipole is the whole cell's, and is positive where its positive end is on top. Bader's charges are from VASP's smooth valence density, in basins that critic2 found, and in tests lay up to 0.23 e from those of our DFT code (about 6% of Si's, and 10% of H's). ", "in_order": [{"state": "the surface before the step", "is": "a minimum", "lengths_Å": {"Si85–N79": 1.8}, "stiff_vibrations_per_cm": [1644, 3167, 3189, 3443, 3808], "bonded_neighbours_Å": {"N79": "Si67 1.72, Si43 1.74, Si85 1.80", "Si85": "O157 1.73, O159 1.76, N79 1.80, N94 1.83, N99 1.89"}, "bader_charges_e": {"N79": -2.3, "Si85": 3.14}, "gap_eV": {"r²SCAN+rVV10": 3.82, "HSE06-D3(BJ)": 4.31}, "band_edges_from_the_vacuum_eV": {"r²SCAN+rVV10": {"highest_filled": -4.41, "lowest_empty": -0.59}, "HSE06-D3(BJ)": {"highest_filled": -5.0, "lowest_empty": -0.7}}, "dipole_e_Å": 0.6}, {"state": "the first arriving gas", "is": "a molecule of H₂O", "lengths_Å": {"O162–H163": 0.96}, "stiff_vibrations_per_cm": [1629, 3778, 3882], "bonded_neighbours_Å": {"O162": "H163 0.96, H164 0.96", "H163": "O162 0.96"}, "bader_charges_e": {"O162": -1.25, "H163": 0.62}, "homo_lumo_gap_eV": {"r²SCAN+rVV10": 7.19, "HSE06-D3(BJ)": 7.95}}, {"state": "the second arriving gas", "is": "a molecule of H₂O", "lengths_Å": {"O165–H166": 0.96}, "stiff_vibrations_per_cm": [1629, 3778, 3882], "bonded_neighbours_Å": {"O165": "H166 0.96, H167 0.96", "H166": "O165 0.96"}, "bader_charges_e": {"O165": -1.25, "H166": 0.62}, "homo_lumo_gap_eV": {"r²SCAN+rVV10": 7.19, "HSE06-D3(BJ)": 7.95}}, {"state": "the adsorbed complex", "is": "a minimum off the path, the lowest that was found with the gas whole, which may lie at another site", "energy_eV": -1.23, "lengths_Å": {"O165–H163": 3.82, "O162–H163": 0.98, "O165–H166": 0.96, "H167–O157": 1.77, "H164–N134": 1.86}, "bonded_neighbours_Å": {"N134": "H136 1.02, H138 1.02, Si87 1.75", "O157": "H158 0.96, Si85 1.76", "O162": "H163 0.98, H164 0.98", "H163": "O162 0.98", "H164": "O162 0.98", "O165": "H166 0.96, H167 0.99", "H166": "O165 0.96", "H167": "O165 0.99"}, "bader_charges_e": {"N134": -1.62, "O157": -1.46, "O162": -1.34, "H163": 0.64, "H164": 0.64, "O165": -1.31, "H166": 0.62, "H167": 0.67, "sum over the atoms from the gas": -0.08}, "gap_eV": {"r²SCAN+rVV10": 3.98, "HSE06-D3(BJ)": 4.51}, "dipole_e_Å": 0.37}, {"state": "the path's start", "is": "a minimum", "energy_eV": -0.33, "lengths_Å": {"Si85–O162": 4.08, "O165–H163": 2.2, "N79–H166": 2.95, "O162–H163": 0.97, "O165–H166": 1.0, "Si85–N79": 1.92}}, {"state": "saddle 1", "is": "a saddle", "energy_eV": 0.49, "lengths_Å": {"Si85–O162": 3.29, "O165–H163": 1.69, "N79–H166": 1.29, "O162–H163": 1.0, "O165–H166": 1.26, "Si85–N79": 2.85}, "angles_deg": {"H163–O162–Si85": 52, "N79–Si85–O162": 102, "O162–H163–O165": 165, "H166–O165–H163": 135, "O165–H166–N79": 168, "Si85–N79–H166": 63}, "imaginary_wavenumber_per_cm": 1024, "bonded_neighbours_Å": {"N79": "H166 1.29, Si67 1.69, Si43 1.69", "Si85": "O159 1.63, O157 1.66, N94 1.69, N99 1.87", "O162": "H164 0.96, H163 1.00", "H163": "O162 1.00", "O165": "H167 0.96, H166 1.26", "H166": "O165 1.26, N79 1.29"}, "bader_charges_e": {"N79": -2.14, "Si85": 3.13, "O162": -1.33, "H163": 0.68, "O165": -1.35, "H166": 0.55}, "gap_eV": {"r²SCAN+rVV10": 3.86, "HSE06-D3(BJ)": 4.37}, "dipole_e_Å": 0.44}, {"state": "intermediate 1", "is": "a minimum", "energy_eV": -1.33, "lengths_Å": {"Si85–O162": 3.87, "O165–H163": 1.68, "N79–H166": 1.01, "O162–H163": 0.99, "O165–H166": 4.62, "Si85–N79": 3.12}, "bonded_neighbours_Å": {"N79": "H166 1.01, Si43 1.69, Si67 1.71", "Si85": "O159 1.57, O157 1.64, N94 1.72, N99 1.89", "O162": "H164 0.96, H163 0.99", "H163": "O162 0.99", "O165": "H167 0.99, H161 1.00", "H166": "N79 1.01"}, "bader_charges_e": {"N79": -2.0, "Si85": 3.12, "O162": -1.3, "H163": 0.69, "O165": -1.38, "H166": 0.44}, "gap_eV": {"r²SCAN+rVV10": 4.1, "HSE06-D3(BJ)": 4.65}, "dipole_e_Å": 0.1, "other_bonds_since_the_reactants": "H161–O165 formed, and O159–H161 parted"}, {"state": "intermediate 2", "is": "a minimum", "energy_eV": 0.56, "lengths_Å": {"Si85–O162": 2.97, "O165–H163": 1.85, "N79–H166": 1.02, "O162–H163": 0.99, "O165–H166": 1.7, "Si85–N79": 3.32}, "other_bonds_since_the_reactants": "Si72–O165 formed"}, {"state": "saddle 2", "is": "a saddle", "energy_eV": 0.78, "lengths_Å": {"Si85–O162": 2.08, "O165–H163": 1.37, "N79–H166": 1.01, "O162–H163": 1.08, "O165–H166": 2.73, "Si85–N79": 3.27}, "angles_deg": {"H163–O162–Si85": 92, "N79–Si85–O162": 89, "O162–H163–O165": 163, "H166–O165–H163": 86, "O165–H166–N79": 72, "Si85–N79–H166": 26}, "bonded_neighbours_Å": {"N79": "H166 1.01, Si43 1.69, Si67 1.70", "Si85": "O159 1.66, O157 1.66, O162 2.08, N94 1.77, N99 1.90", "O162": "H164 0.97, H163 1.08, Si85 2.08", "H163": "O162 1.08", "O165": "H167 0.96, Si72 1.83", "H166": "N79 1.01"}, "bader_charges_e": {"N79": -1.99, "Si85": 3.13, "O162": -1.39, "H163": 0.67, "O165": -1.4, "H166": 0.43}, "gap_eV": {"r²SCAN+rVV10": 3.61, "HSE06-D3(BJ)": 4.13}, "dipole_e_Å": 0.71, "other_bonds_since_the_reactants": "Si72–O165 formed"}, {"state": "the path's end", "is": "a minimum", "energy_eV": -1.96, "lengths_Å": {"Si85–O162": 1.63, "O165–H163": 0.97, "N79–H166": 1.02, "O162–H163": 2.68, "O165–H166": 4.45, "Si85–N79": 3.94}, "bonded_neighbours_Å": {"N79": "H166 1.02, Si43 1.69, Si67 1.70", "Si85": "O162 1.63, O159 1.64, O157 1.66, N94 1.74", "O162": "H164 0.99, Si85 1.63", "H163": "O165 0.97", "O165": "H163 0.97, H167 0.99", "H166": "N79 1.02"}, "bader_charges_e": {"N79": -2.02, "Si85": 3.17, "O162": -1.51, "H163": 0.66, "O165": -1.33, "H166": 0.47}, "gap_eV": {"r²SCAN+rVV10": 3.9, "HSE06-D3(BJ)": 4.45}, "dipole_e_Å": 0.32, "other_bonds_since_the_reactants": "Si85–N99 parted"}, {"state": "the surface after the step", "is": "a minimum", "lengths_Å": {"Si85–O162": 1.64, "N79–H166": 1.02, "Si85–N79": 3.86}, "stiff_vibrations_per_cm": [1553, 3112, 3435, 3462, 3578, 3772, 3824], "bonded_neighbours_Å": {"N79": "H166 1.02, Si43 1.70, Si67 1.71", "Si85": "O159 1.63, O162 1.64, O157 1.66, N94 1.75", "O162": "H164 0.96, Si85 1.64", "H166": "N79 1.02"}, "bader_charges_e": {"N79": -2.02, "Si85": 3.16, "O162": -1.48, "H166": 0.47}, "gap_eV": {"r²SCAN+rVV10": 3.81, "HSE06-D3(BJ)": 4.32}, "band_edges_from_the_vacuum_eV": {"r²SCAN+rVV10": {"highest_filled": -4.46, "lowest_empty": -0.65}, "HSE06-D3(BJ)": {"highest_filled": -5.06, "lowest_empty": -0.74}}, "dipole_e_Å": 0.58, "other_bonds_since_the_reactants": "Si85–N99 parted"}, {"state": "the leaving gas", "is": "a molecule of H₂O", "lengths_Å": {"O165–H163": 0.96}, "stiff_vibrations_per_cm": [1636, 3783, 3887], "bonded_neighbours_Å": {"H163": "O165 0.96", "O165": "H167 0.96, H163 0.96"}, "bader_charges_e": {"H163": 0.63, "O165": -1.25}, "homo_lumo_gap_eV": {"r²SCAN+rVV10": 7.2, "HSE06-D3(BJ)": 7.96}}]}, "structures": {"about": "Positions in Å of the reacting groups and the atoms that hold them, with the vacuum along +z. The minima and saddles are r²SCAN+rVV10's. The slab is periodic in its plane, so two bonded atoms may be printed a cell apart.", "the path's start": "Si43 1.52 2.18 10.16; Si67 2.62 -0.19 11.58; Si72 -1.18 2.41 11.51; N79 1.91 1.38 11.66; Si85 1.70 2.22 13.37; N94 2.26 3.82 13.09; N99 -0.18 2.38 12.96; O157 1.05 2.43 14.99; O159 2.84 1.20 14.13; O162 2.27 -0.69 16.18; H163 1.33 -0.65 15.97; H164 2.62 -0.03 15.55; O165 0.06 -0.01 14.29; H166 0.92 -0.30 13.87; H167 -0.60 -0.56 13.82", "saddle 1": "Si43 1.50 2.15 10.16; Si67 2.69 -0.22 11.52; Si72 -1.18 2.44 11.55; N79 1.78 1.20 11.54; Si85 1.33 2.56 14.00; N94 2.13 3.91 13.34; N99 -0.33 2.69 13.16; O157 0.78 2.92 15.52; O159 2.30 1.30 14.32; O162 0.16 0.15 15.89; H163 0.29 0.14 14.90; H164 1.01 -0.16 16.24; O165 0.12 0.32 13.23; H166 0.84 0.74 12.30; H167 -0.38 -0.45 12.93", "saddle 2": "Si43 1.52 2.22 10.08; Si67 2.73 -0.22 11.53; Si72 -1.05 2.22 11.70; N79 2.21 1.38 11.37; Si85 1.34 2.57 14.29; N94 2.11 3.87 13.37; N99 -0.33 2.83 13.42; O157 1.01 3.18 15.81; O159 2.61 1.53 14.43; O162 0.41 0.76 14.73; H163 0.16 0.60 13.69; H164 1.19 0.21 14.83; O165 -0.13 0.79 12.36; H166 2.33 1.98 12.17; H167 -0.06 0.02 11.79"}, "notes_on_the_results": {"doubts": ["The path's start lies 0.89 eV above the adsorbed complex. No path up to it was converged, so a higher saddle may lie there.", "Intermediate 2 lies 1.89 eV above intermediate 1. No path up to it was converged, so a higher saddle may lie there.", "By intermediate 1, H161–O165 formed, and O159–H161 parted too. The equation doesn't show that, and the energies include it.", "By the path's end, Si85–N99 parted too. The equation doesn't show that, and the energies include it.", "Another proposed path, which might be lower, came to nothing in DFT. What stays took another site."]}, "run_times": ["relaxations with the learned potential PET-MAD and D3(BJ), 2 runs (158 to 161 atoms): 111 to 1,017 s each on 8 vCPUs (AMD EPYC).", "search for the lowest product with the learned potential PET-MAD and D3(BJ), 5 runs (161 to 167 atoms): 556 to 1,264 s each on 16 vCPUs (AMD EPYC).", "search for the step's paths with the learned potential PET-MAD and D3(BJ) (167 atoms): 27,264 s on 16 vCPUs (AMD EPYC).", "starts for a second search with the learned potential PET-MAD and D3(BJ) (167 atoms): 815 s on 8 vCPUs (AMD EPYC).", "searches for saddles and their ends with a learned potential, and not DFT (167 atoms): 194 s on one shared H100.", "single points on a second search's paths with the learned potential PET-MAD and D3(BJ) (167 atoms): 243 s on 4 vCPUs (AMD EPYC).", "first guesses at the step's saddles with the learned potential PET-MAD and D3(BJ) (164 atoms): 528 s on 16 vCPUs (AMD EPYC).", "relaxations with a learned potential, and not DFT (164 atoms): 73 s on one shared H100.", "checks of the proposed structures with the learned potential PET-MAD and D3(BJ) (164 atoms): 118 s on 8 vCPUs (AMD EPYC).", "search for adsorbed complexes with the learned potential PET-MAD and D3(BJ), 2 runs (167 atoms): 1,338 to 1,485 s each on 16 vCPUs (AMD EPYC).", "single points of a molecule or a capped cluster in HSE06-D3(BJ), ωB97M-V, r²SCAN+rVV10, in a triple-zeta basis, in PySCF, 7 runs (28 to 34 atoms): 203 to 379 s each on 16 vCPUs (AMD EPYC, Intel Xeon).", "single points of a molecule or a capped cluster in HSE06-D3(BJ), ωB97M-V, r²SCAN+rVV10, in a triple-zeta basis, in PySCF, 2 runs (3 atoms): 7 to 12 s each on 8 vCPUs (AMD EPYC)."]}